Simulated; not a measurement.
{"formula": "Al2SbAs", "space_group": "P-4m2", "property": "barrier to an ion's migration", "of": {"ion": "Al", "charge": 3, "mechanism": "interstitial", "path": "the easiest that leads in all three directions"}, "method": {"name": "r²SCAN+rVV10 in a supercell, on paths from nudged elastic bands in the learned potential PET-MAD", "program": "The DFT code, with UPET 0.3.1 and ASE 3.30 for the paths", "known_error": "For insulators' own interstitials we have compared only four barriers with measurements, and plain r²SCAN was 0.2 to 0.4 eV too low for F in three fluorites, and 0.06 for Ag in AgBr; the highest of those barriers is about 1.0 eV."}, "notes": ["The barrier is the least energy, above the lowest form of one isolated interstitial, at which the hops that were found join into one network in three directions. The energy to make the interstitial, its binding to other defects, and zero-point motion are left out.", "The supercell has 64 atoms and repeats every 11.8 Å, with the crystal's lattice held. The interstitial is made by adding Al³⁺, against a uniform background charge, so no polaron goes with it. A real interstitial may take a lower charge than that.", "The potential's own values and the hops' lengths come from structures that the learned potential PET-MAD relaxed and DFT didn't. The potential was trained on r²SCAN, and has no notion of charge.", "DFT starts each form from the potential's structure, and can relax it into another, so two forms with one energy in DFT may have become the same.", "The limiting hop is that of DFT's path, and needn't be the one that sets the potential's own barrier.", "The search follows a limited number of forms and hops, and can miss a lower path.", "Fixed settings of the search for hops, unless a run says otherwise: BFGS relaxes the defect's forms to 0.015 eV/Å or for 150 steps, whichever comes first. A band starts with 5 to 9 images between its ends, and has springs of 1 eV/Å² and the improved tangent. FIRE moves it to 0.3 eV/Å or for 25 steps, and then, with its top image climbing and looser limits for the others, to 0.04 eV/Å or for 80 steps. A band that passes a resting place is split there. A top image that hasn't settled is then moved on its own, by BFGS. A hop is given up if its ends relax to other places, if over 0.12 eV/Å is left on its top image, or if an atom jumps over 2.2 Å between images. In a larger cell BFGS relaxes each form and saddle to 0.01 eV/Å or for 110 steps, with a saddle kept from moving along its band. Any band still running 120 minutes into the search is stopped, and so is any relaxation at 180 minutes.", "Fixed settings of DFT's correction of a hop: it takes up to 10 quasi-Newton steps, which start from the potential's force constants and move no atom over 0.2 Å. They end once the next is predicted to change the energy by under 0.02 eV, or 0.06 after the last that is allowed, and that change is added. A saddle whose first forces reach 0.15 eV/Å (rms) is also tested by a step off it, if any step is left.", "The values leave out spin–orbit coupling.", "The remaining notes are on the crystal's structure and ground state.", "Without spin–orbit coupling, a narrow gap in r²SCAN+rVV10 of a compound of Sb, Te, Hg or Tl can be too wide as well as too narrow.", "With spin–orbit coupling a gap in r²SCAN+rVV10 is usually too narrow, so it needn't be nearer the real one than the gap without."], "caution": "Some of these results are doubtful; see the notes after them.", "values": {"barrier_in_all_three_directions_eV": 1.13, "hops_calculated_in_DFT": [{"between": "form B and form A", "length_Å": 2.58, "direction": "along ⟨201⟩", "saddle_above_the_lowest_form_eV": 0.58}, {"between": "form B and form C", "length_Å": 2.53, "direction": "along ⟨201⟩", "saddle_above_the_lowest_form_eV": 1.13}, {"between": "form A and form C", "atoms_move_by_Å": [2.63, 2.49], "saddle_above_the_lowest_form_eV": 1.33}], "energy_above_the_lowest_form_eV": {"form B": 0.0, "form A": 0.02}, "neighbours_of_the_moving_ion": {"at_the_limiting_saddle": "2 As at 2.48 Å, 3 Al at 2.63 to 2.69 Å and 1 Sb at 2.66 Å", "nearest_other_atom_there": "Al at 3.51 Å", "nearest_As_there_had_they_not_moved": "2.47 Å"}, "by_the_learned_potential_alone": {"barrier_in_all_three_directions_without_size_correction_eV": 1.2, "energies_along_the_limiting_hop_without_size_correction_eV": [0.31, 0.4, 0.94, 1.24, 0.95, 0.6, 0.51], "limiting_hop_bows_by_Å": 0.0}}, "structure": {"cell": {"a": 4.177, "c": 5.92}, "sites": [["Al", "2g", 0, 0.5, 0.2692], ["Sb", "1a", 0, 0, 0], ["As", "1c", 0.5, 0.5, 0.5]], "relaxed_in": "r²SCAN+rVV10", "starting_structure": "an ordered model of a disordered alloy, made by putting other elements into a structure from the Materials Project or the Crystallography Open Database and relaxing it with the learned potential PET-OMat"}, "ground_state": {"method": "r²SCAN+rVV10", "program": "dft", "energy_above_hull_meV_per_atom": 37, "magnetic_order": "none"}, "notes_on_the_results": {"notes": ["As the potential relaxes it in this supercell, without DFT, the interstitial can rest in several forms. Form A is at (0.50, 0.50, 0.00), with 4 Al at 2.75 Å, 2 As at 2.93 Å and 4 Sb at 2.99 Å. Form B, which is 0.31 eV higher, is at (0.50, 0.00, 0.26), with 2 As at 2.53 Å and 2 Sb at 2.68 Å. Form C, which is 0.51 eV higher, is at (0.00, 0.00, 0.50), with 4 Al at 2.65 Å, 4 As at 2.95 to 2.98 Å and 2 Sb at 3.02 Å.", "The barrier isn't corrected for the strain between the defect and its periodic copies, which is often worth 0.1 eV. The potential's correction, from a cell of 256 atoms (20.5 Å), wasn't applied, since the potential is too far from r²SCAN+rVV10 here.", "On the potential's interstitial and saddle, r²SCAN+rVV10 found forces of 0.19 eV/Å (rms). Relaxing them in r²SCAN+rVV10 moved atoms by up to 0.31 Å. That took 1 step for the interstitial and 2 steps for the saddle.", "The easiest path, which crosses the crystal in the ab plane, takes 0.62 eV with a size correction, by a calculation that rests partly on structures which only the potential relaxed.", "In the supercell the potential has 0.77 eV for the saddle that limits its own easiest path, and on the same structures, with no atom moved, a second potential, PET-OMat, has 0.61 eV."]}, "run_times": {"this_property": ["The learned potential PET-MAD, relaxations and nudged elastic bands for an interstitial's hops (65 atoms, at least 5 paths, minima and saddles relaxed again with 257 atoms): 1.8 min on 16 vCPUs (Intel Xeon).", "The learned potential PET-MAD, finite-difference Hessian to precondition DFT's steps, 5 runs (65 atoms): 47 to 53 s each on 4 vCPUs, summing to 4.1 min.", "r²SCAN+rVV10 single point, 16 runs (65 atoms, 1 k-point, charged cell): 16 to 41 s each on 4 vCPUs, summing to 6.3 min.", "Together these used 70 vCPU-minutes."]}}